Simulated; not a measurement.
{"material": "β-Al₀.₅In₀.₂₅Ga₁.₂₅O₃/β-Al₁.₅In₀.₅O₃ on β-Al₀.₅In₀.₂₅Ga₁.₂₅O₃(−201)", "family": "junctions of β-Ga₂O₃'s alloys", "design": {"substrate": "beta-Al0.5In0.25Ga1.25O3", "face": "-201", "first": "beta-Al0.5In0.25Ga1.25O3", "second": "beta-Al1.5In0.5O3"}, "junction": "β-Al₀.₅In₀.₂₅Ga₁.₂₅O₃/β-Al₁.₅In₀.₅O₃ on β-Al₀.₅In₀.₂₅Ga₁.₂₅O₃(−201)", "structure": "β-gallia", "substrate": "β-Al₀.₅In₀.₂₅Ga₁.₂₅O₃", "face": "(−201)", "method": {"program": "dft", "version": "0.2.0 for most permittivities and relaxations of superlattices", "settings": "PAW at 520 eV. Each layer is relaxed in r²SCAN as a strained bulk crystal. Its band edges are those of a dielectric-dependent hybrid, which is PBE0 with its share of exact exchange set once to the inverse of the layer's electronic permittivity in r²SCAN. r²SCAN adds the shifts from a finer k-mesh and from spin–orbit coupling. The potentials at the atoms of an r²SCAN superlattice line up the two layers, whose middles are held while the interfaces relax, and the barriers are the mean of its two interfaces'."}, "check_against_measurements": {"summary": "The barrier for electrons was compared with 10 measured junctions of β-(Al,Ga)₂O₃ on β-Ga₂O₃ (Bhuiyan et al., 2020, 2021 and 2023; Wakabayashi et al., 2018), each a valence offset from photoemission plus measured gaps, with up to 52% Al, which was rounded to eighths. Its mean error was 0.07 eV in a value and 0.12 eV in a change between two junctions, but nine of the ten come from one laboratory and are uncertain by 0.15 to 0.2 eV, and four are on (100), which isn't offered here since its calculated value depends by up to 0.2 eV on where the alloy's cell is cut. The barrier for holes, on which the type of alignment rests, failed its check, and the face's effect, alloys with In or more Al, other substrates and the gaps are unchecked.", "properties": {"barrier for electrons": {"bar": "met", "least_change_taken_as_resolved": "0.2 eV"}}, "failed": {"barrier for holes": "an error in a change of 0.133 eV, against a bar of 0.06 and 0.125 for predicting no change"}}, "warnings": "An alloy is one small ordered cell, the interfaces are undoped, and the atoms don't vibrate. Whether a layer could be grown, or would relax its strain, separate or take another structure, is untested.", "definitions": "The barrier for electrons is the second layer's conduction edge less the first's, and that for holes is the first's valence edge less the second's. Of the four methods, the last is the result, and the only one that the check against measurements speaks of. The substrate only sets the lattice in the plane. Strain is positive under tension, against a lattice that in an alloy is interpolated linearly between calculated ones.", "barriers_from_the_first_layer_into_the_second_eV": {"r²SCAN": {"electrons": 0.707, "holes": -0.04}, "HSE06": {"electrons": 0.625, "holes": -0.002}, "dielectric-dependent hybrid": {"electrons": 0.739, "holes": 0.232}, "that hybrid with spin–orbit coupling": {"electrons": 0.739, "holes": 0.232}}, "calculated_alignment": "straddling (type I)", "layers": [{"material": "β-Al₀.₅In₀.₂₅Ga₁.₂₅O₃", "is_an_ordered_model_of_an_alloy": true, "strains_along_the_cell_vectors_in_the_plane_percent": [0.0, 0.0], "principal_strains_in_the_plane_percent": [-0.0, -0.0], "strain_along_the_growth_percent": -0.01, "mean_bonds_A": {"In–O": 2.135, "Al–O": 1.958, "Ga–O": 1.999, "Ga–O in tetrahedra": 1.847}, "electronic_permittivity_r2scan": 3.6, "share_of_exact_exchange": 0.278, "orbitals_of_the_edges_r2scan": {"valence": {"O 2p": 0.983, "Ga 3d": 0.009}, "conduction": {"O 2s": 0.294, "O 2p": 0.064, "In 5s": 0.136, "Al 3s": 0.077, "Ga 4s": 0.416, "Ga 4p": 0.008}}, "gap_eV": {"r²SCAN": 3.014, "HSE06": 4.116, "dielectric-dependent hybrid": 5.126, "that hybrid with spin–orbit coupling": 5.127}, "structure_before_relaxing_A": {"symbols": ["O", "O", "O", "O", "O", "O", "O", "O", "O", "O", "O", "O", "In", "Al", "Ga", "Al", "Ga", "Ga", "Ga", "Ga"], "cell": [[14.857613, 0.0, 0.0], [0.0, 3.054, 0.0], [3.433897, 0.0, 4.691582]], "positions": [[3.315523, 0.0, 1.018073], [10.744329, 1.527, 1.018073], [13.161564, 0.0, 1.032148], [5.732758, 1.527, 1.032148], [8.279359, 0.0, 1.243269], [15.708165, 1.527, 1.243269], [10.012151, 0.0, 3.448313], [2.583345, 1.527, 3.448313], [5.129946, 0.0, 3.659434], [12.558752, 1.527, 3.659434], [14.975987, 0.0, 3.673509], [7.547181, 1.527, 3.673509], [5.072192, 0.0, 0.028149], [12.500998, 1.527, 0.028149], [13.219318, 0.0, 4.663433], [5.790512, 1.527, 4.663433], [14.842478, 0.0, 1.806259], [7.413672, 1.527, 1.806259], [3.449032, 0.0, 2.885323], [10.877838, 1.527, 2.885323]]}, "structure_after_relaxing_A": {"symbols": ["O", "O", "O", "O", "O", "O", "O", "O", "O", "O", "O", "O", "In", "Al", "Ga", "Al", "Ga", "Ga", "Ga", "Ga"], "cell": [[14.857613, 0.0, 0.0], [0.0, 3.054, 0.0], [3.473208, 0.0, 4.69106]], "positions": [[3.131126, 0.0, 1.047343], [10.874902, 1.527, 0.965869], [13.163587, 0.0, 0.965325], [5.800075, 1.527, 1.178207], [8.384653, -0.0, 1.258287], [15.668472, 1.527, 1.222326], [10.211701, -0.0, 3.380832], [2.540069, 1.527, 3.489309], [5.026058, 0.0, 3.766872], [12.68661, 1.527, 3.665057], [15.06786, 0.0, 3.666198], [7.377194, 1.527, 3.649636], [5.048023, -0.0, -0.006166], [12.525536, 1.527, -0.015092], [13.348763, -0.0, 4.671065], [5.682063, 1.527, 4.692045], [14.818054, 0.0, 1.795612], [7.495318, 1.527, 1.793555], [3.390771, -0.0, 2.908948], [11.067375, 1.527, 2.815367]]}}, {"material": "β-Al₁.₅In₀.₅O₃", "is_an_ordered_model_of_an_alloy": true, "strains_along_the_cell_vectors_in_the_plane_percent": [0.11, 0.63], "principal_strains_in_the_plane_percent": [0.11, 0.63], "strain_along_the_growth_percent": 0.05, "mean_bonds_A": {"In–O": 2.14, "Al–O": 1.971, "Al–O in tetrahedra": 1.776}, "electronic_permittivity_r2scan": 3.22, "share_of_exact_exchange": 0.311, "orbitals_of_the_edges_r2scan": {"valence": {"O 2p": 0.969, "Al 3p": 0.02}, "conduction": {"O 2s": 0.283, "O 2p": 0.091, "In 5s": 0.319, "In 5p": 0.02, "Al 3s": 0.279, "Al 3p": 0.008}}, "gap_eV": {"r²SCAN": 3.682, "HSE06": 4.74, "dielectric-dependent hybrid": 6.097, "that hybrid with spin–orbit coupling": 6.099}, "structure_before_relaxing_A": {"symbols": ["O", "O", "O", "O", "O", "O", "O", "O", "O", "O", "O", "O", "In", "Al", "In", "Al", "Al", "Al", "Al", "Al"], "cell": [[14.857613, 0.0, 0.0], [0.0, 3.054, 0.0], [3.406219, 0.0, 4.644061]], "positions": [[3.309517, 0.0, 1.007761], [10.738323, 1.527, 1.007761], [13.155475, 0.0, 1.021693], [5.726669, 1.527, 1.021693], [8.272024, 0.0, 1.230676], [15.700831, 1.527, 1.230676], [9.991808, 0.0, 3.413385], [2.563001, 1.527, 3.413385], [5.108357, 0.0, 3.622368], [12.537163, 1.527, 3.622368], [14.954315, 0.0, 3.6363], [7.525509, 1.527, 3.6363], [5.072026, 0.0, 0.027864], [12.500832, 1.527, 0.027864], [13.191806, 0.0, 4.616197], [5.763, 1.527, 4.616197], [14.831822, 0.0, 1.787964], [7.403016, 1.527, 1.787964], [3.43201, 0.0, 2.856098], [10.860816, 1.527, 2.856098]]}, "structure_after_relaxing_A": {"symbols": ["O", "O", "O", "O", "O", "O", "O", "O", "O", "O", "O", "O", "In", "Al", "In", "Al", "Al", "Al", "Al", "Al"], "cell": [[14.857613, 0.0, 0.0], [0.0, 3.054, 0.0], [3.449926, 0.0, 4.656616]], "positions": [[3.130484, 0.0, 1.093734], [11.021574, 1.527, 1.044353], [13.349157, 0.0, 0.912937], [5.783485, 1.527, 1.118433], [8.142459, -0.0, 1.38586], [15.661083, 1.527, 1.253453], [10.165079, 0.0, 3.270756], [2.646456, 1.527, 3.403163], [4.958382, -0.0, 3.743679], [12.524054, 1.527, 3.538183], [15.177054, -0.0, 3.562882], [7.285965, 1.527, 3.612263], [5.001291, -0.0, -0.033455], [12.674997, 1.527, -0.023717], [13.306247, 0.0, 4.690071], [5.632541, 1.527, 4.680333], [14.917937, 0.0, 1.764469], [7.346599, 1.527, 1.83946], [3.389602, -0.0, 2.892147], [10.960939, 1.527, 2.817156]]}}], "superlattice": {"thicknesses_A": {"β-Al₀.₅In₀.₂₅Ga₁.₂₅O₃": 14.1, "β-Al₁.₅In₀.₅O₃": 14.0}, "atoms_held": [1, 4, 7, 10, 13, 16, 19, 22, 25, 28, 31, 34, 37, 40, 43, 46, 49, 52, 55, 58, 61, 64, 67, 70, 73, 76, 79, 82, 85, 88, 91, 94, 97, 100, 103, 106, 109, 112, 115, 118], "structure_before_relaxing_A": {"symbols": ["O", "O", "O", "O", "O", "O", "O", "O", "O", "O", "O", "O", "O", "O", "O", "O", "O", "O", "O", "O", "O", "O", "O", "O", "O", "O", "O", "O", "O", "O", "O", "O", "O", "O", "O", "O", "In", "In", "In", "Al", "Al", "Al", "Ga", "Ga", "Ga", "Al", "Al", "Al", "Ga", "Ga", "Ga", "Ga", "Ga", "Ga", "Ga", "Ga", "Ga", "Ga", "Ga", "Ga", "O", "O", "O", "O", "O", "O", "O", "O", "O", "O", "O", "O", "O", "O", "O", "O", "O", "O", "O", "O", "O", "O", "O", "O", "O", "O", "O", "O", "O", "O", "O", "O", "O", "O", "O", "O", "In", "In", "In", "Al", "Al", "Al", "In", "In", "In", "Al", "Al", "Al", "Al", "Al", "Al", "Al", "Al", "Al", "Al", "Al", "Al", "Al", "Al", "Al"], "cell": [[14.857613, 0.0, 0.0], [0.0, 3.054, 0.0], [5.911789, 0.0, 28.043028]], "positions": [[3.131126, 0.0, 1.047343], [6.604334, 0.0, 5.738403], [10.077542, 0.0, 10.429463], [10.874902, 1.527, 0.965869], [14.34811, 1.527, 5.656929], [2.963705, 1.527, 10.347989], [13.163587, 0.0, 0.965325], [1.779182, 0.0, 5.656385], [5.25239, 0.0, 10.347445], [5.800075, 1.527, 1.178207], [9.273283, 1.527, 5.869267], [12.746491, 1.527, 10.560327], [8.384653, 0.0, 1.258287], [11.857861, 0.0, 5.949347], [15.331069, 0.0, 10.640407], [0.810859, 1.527, 1.222326], [4.284067, 1.527, 5.913386], [7.757275, 1.527, 10.604446], [10.211701, 0.0, 3.380832], [13.684909, 0.0, 8.071892], [17.158117, 0.0, 12.762952], [2.540069, 1.527, 3.489309], [6.013277, 1.527, 8.180369], [9.486485, 1.527, 12.871429], [5.026058, 0.0, 3.766872], [8.499266, 0.0, 8.457932], [11.972474, 0.0, 13.148992], [12.68661, 1.527, 3.665057], [16.159818, 1.527, 8.356117], [4.775413, 1.527, 13.047177], [15.06786, 0.0, 3.666198], [3.683455, 0.0, 8.357258], [7.156663, 0.0, 13.048318], [7.377194, 1.527, 3.649636], [10.850402, 1.527, 8.340696], [14.32361, 1.527, 13.031756], [10.959812, 0.0, 28.036862], [8.521231, 0.0, 4.684894], [11.994439, 0.0, 9.375954], [18.437325, 1.527, 28.027936], [1.141131, 1.527, 4.675968], [4.614339, 1.527, 9.367028], [13.348763, 0.0, 4.671065], [16.821971, 0.0, 9.362125], [5.437566, 0.0, 14.053185], [5.682063, 1.527, 4.692045], [9.155271, 1.527, 9.383105], [12.628479, 1.527, 14.074165], [14.818054, 0.0, 1.795612], [3.433649, 0.0, 6.486672], [6.906857, 0.0, 11.177732], [7.495318, 1.527, 1.793555], [10.968526, 1.527, 6.484615], [14.441734, 1.527, 11.175675], [3.390771, 0.0, 2.908948], [6.863979, 0.0, 7.600008], [10.337187, 0.0, 12.291068], [11.067375, 1.527, 2.815367], [14.540583, 1.527, 7.506427], [3.156178, 1.527, 12.197487], [13.550108, 0.0, 15.166914], [17.000034, 0.0, 19.82353], [5.592347, 0.0, 24.480146], [6.583585, 1.527, 15.117533], [10.033511, 1.527, 19.774149], [13.483437, 1.527, 24.430765], [8.911168, 0.0, 14.986117], [12.361094, 0.0, 19.642733], [15.81102, 0.0, 24.299349], [16.203109, 1.527, 15.191613], [4.795422, 1.527, 19.848229], [8.245348, 1.527, 24.504845], [3.70447, 0.0, 15.45904], [7.154396, 0.0, 20.115656], [10.604322, 0.0, 24.772272], [11.223094, 1.527, 15.326633], [14.67302, 1.527, 19.983249], [18.122946, 1.527, 24.639865], [5.72709, 0.0, 17.343936], [9.177016, 0.0, 22.000552], [12.626942, 0.0, 26.657168], [13.06608, 1.527, 17.476343], [16.516006, 1.527, 22.132959], [19.965932, 1.527, 26.789575], [15.378006, 0.0, 17.816859], [18.827932, 0.0, 22.473475], [7.420245, 0.0, 27.130091], [8.086065, 1.527, 17.611363], [11.535991, 1.527, 22.267979], [14.985917, 1.527, 26.924595], [10.739065, 0.0, 17.636062], [14.188991, 0.0, 22.292678], [17.638917, 0.0, 26.949294], [17.705589, 1.527, 17.685443], [6.297902, 1.527, 22.342059], [9.747828, 1.527, 26.998675], [15.420915, 0.0, 14.039725], [4.013228, 0.0, 18.696341], [7.463154, 0.0, 23.352957], [8.237008, 1.527, 14.049463], [11.686934, 1.527, 18.706079], [15.13686, 1.527, 23.362695], [8.868258, 0.0, 18.763251], [12.318184, 0.0, 23.419867], [9.856321, 0.0, 0.033455], [16.052165, 1.527, 18.753513], [19.502091, 1.527, 23.410129], [2.182615, 1.527, 0.023717], [10.479948, 0.0, 15.837649], [13.929874, 0.0, 20.494265], [17.3798, 0.0, 25.150881], [17.766223, 1.527, 15.91264], [6.358536, 1.527, 20.569256], [9.808462, 1.527, 25.225872], [13.809226, 0.0, 16.965327], [17.259152, 0.0, 21.621943], [5.851465, 0.0, 26.278559], [6.52295, 1.527, 16.890336], [9.972876, 1.527, 21.546952], [13.422802, 1.527, 26.203568]]}, "structure_after_relaxing_A": {"symbols": ["O", "O", "O", "O", "O", "O", "O", "O", "O", "O", "O", "O", "O", "O", "O", "O", "O", "O", "O", "O", "O", "O", "O", "O", "O", "O", "O", "O", "O", "O", "O", "O", "O", "O", "O", "O", "In", "In", "In", "Al", "Al", "Al", "Ga", "Ga", "Ga", "Al", "Al", "Al", "Ga", "Ga", "Ga", "Ga", "Ga", "Ga", "Ga", "Ga", "Ga", "Ga", "Ga", "Ga", "O", "O", "O", "O", "O", "O", "O", "O", "O", "O", "O", "O", "O", "O", "O", "O", "O", "O", "O", "O", "O", "O", "O", "O", "O", "O", "O", "O", "O", "O", "O", "O", "O", "O", "O", "O", "In", "In", "In", "Al", "Al", "Al", "In", "In", "In", "Al", "Al", "Al", "Al", "Al", "Al", "Al", "Al", "Al", "Al", "Al", "Al", "Al", "Al", "Al"], "cell": [[14.857613, 0.0, 0.0], [0.0, 3.054, 0.0], [5.911789, 0.0, 28.043028]], "positions": [[3.107515, -0.0, 1.032224], [6.604334, 0.0, 5.738403], [10.081954, 0.0, 10.431639], [11.027177, 1.527, 0.996852], [14.34811, 1.527, 5.656929], [2.967791, 1.527, 10.349205], [13.254476, 0.0, 0.89733], [1.779182, 0.0, 5.656385], [5.26188, 0.0, 10.361039], [5.691416, 1.527, 1.145166], [9.273283, 1.527, 5.869267], [12.749806, 1.527, 10.570185], [8.215914, -0.0, 1.35353], [11.857861, 0.0, 5.949347], [15.322594, -0.0, 10.637675], [0.836247, 1.527, 1.244069], [4.284067, 1.527, 5.913386], [7.755567, 1.527, 10.612332], [10.203383, -0.0, 3.352431], [13.684909, 0.0, 8.071892], [17.140737, -0.0, 12.74387], [2.545752, 1.527, 3.490262], [6.013277, 1.527, 8.180369], [9.478709, 1.527, 12.860651], [5.029586, -0.0, 3.757184], [8.499266, 0.0, 8.457932], [11.971626, 0.0, 13.180761], [12.707835, 1.527, 3.678825], [16.159818, 1.527, 8.356117], [4.751187, 1.527, 13.095031], [15.073455, 0.0, 3.674198], [3.683455, 0.0, 8.357258], [7.15053, 0.0, 13.090547], [7.343245, 1.527, 3.699228], [10.850402, 1.527, 8.340696], [14.323096, 1.527, 13.055246], [10.902322, -0.0, 27.979345], [8.521231, 0.0, 4.684894], [11.996269, 0.0, 9.387983], [18.553777, 1.527, 27.965869], [1.141131, 1.527, 4.675968], [4.622425, 1.527, 9.381264], [13.36371, 0.0, 4.691221], [16.821971, 0.0, 9.362125], [5.426796, 0.0, 14.09031], [5.67615, 1.527, 4.712082], [9.155271, 1.527, 9.383105], [12.630563, 1.527, 14.107472], [14.853322, 0.0, 1.806102], [3.433649, 0.0, 6.486672], [6.917039, 0.0, 11.213499], [7.336284, 1.527, 1.863285], [10.968526, 1.527, 6.484615], [14.444521, 1.527, 11.197193], [3.392158, -0.0, 2.892261], [6.863979, 0.0, 7.600008], [10.338159, 0.0, 12.302479], [11.097764, 1.527, 2.845716], [14.540583, 1.527, 7.506427], [3.148246, 1.527, 12.204747], [13.571182, 0.0, 15.178491], [17.000034, 0.0, 19.82353], [5.587419, -0.0, 24.475107], [6.4342, 1.527, 15.093127], [10.033511, 1.527, 19.774149], [13.477567, 1.527, 24.428953], [8.834055, -0.0, 15.040177], [12.361094, 0.0, 19.642733], [15.801919, -0.0, 24.286316], [16.300578, 1.527, 15.216341], [4.795422, 1.527, 19.848229], [8.244472, 1.527, 24.491109], [3.864565, 0.0, 15.371176], [7.154396, 0.0, 20.115656], [10.61088, 0.0, 24.768759], [11.200404, 1.527, 15.307275], [14.67302, 1.527, 19.983249], [18.119705, 1.527, 24.628901], [5.72848, 0.0, 17.376291], [9.177016, 0.0, 22.000552], [12.639482, 0.0, 26.670926], [13.064205, 1.527, 17.477281], [16.516006, 1.527, 22.132959], [19.966824, 1.527, 26.79015], [15.379449, 0.0, 17.821016], [18.827932, 0.0, 22.473475], [7.418408, -0.0, 27.097196], [8.06504, 1.527, 17.591085], [11.535991, 1.527, 22.267979], [15.007327, 1.527, 26.882737], [10.734622, -0.0, 17.628736], [14.188991, 0.0, 22.292678], [17.640715, -0.0, 26.912448], [17.746003, 1.527, 17.637458], [6.297902, 1.527, 22.342059], [9.745567, 1.527, 26.971832], [15.475169, 0.0, 14.09042], [4.013228, 0.0, 18.696341], [7.461882, -0.0, 23.33925], [8.123107, 1.527, 14.113956], [11.686934, 1.527, 18.706079], [15.129872, 1.527, 23.349704], [8.855677, -0.0, 18.742708], [12.318184, 0.0, 23.419867], [9.863273, -0.0, 0.002005], [16.058752, 1.527, 18.736314], [19.502091, 1.527, 23.410129], [2.177669, 1.527, -0.011431], [10.44695, -0.0, 15.828807], [13.929874, 0.0, 20.494265], [17.370865, -0.0, 25.119832], [17.906997, 1.527, 15.849404], [6.358536, 1.527, 20.569256], [9.807869, 1.527, 25.202826], [13.809335, 0.0, 16.977137], [17.259152, 0.0, 21.621943], [5.847895, -0.0, 26.264915], [6.486296, 1.527, 16.874493], [9.972876, 1.527, 21.546952], [13.431632, 1.527, 26.198125]]}}, "run_times": ["r²SCAN relaxation of a strained layer in the DFT code (20 atoms): 45 s on 16 vCPUs (AMD EPYC).", "r²SCAN bands and permittivity of a strained layer in the DFT code (20 atoms): 155 s on 16 vCPUs (AMD EPYC).", "r²SCAN, HSE06, dielectric-dependent hybrid and spin–orbit levels of a strained layer in the DFT code (20 atoms): 79 s on 16 vCPUs (AMD EPYC).", "r²SCAN relaxation of a strained layer in the DFT code (20 atoms): 79 s on 16 vCPUs (Intel Xeon).", "r²SCAN bands and permittivity of a strained layer in the DFT code (20 atoms): 44 s on 16 vCPUs (AMD EPYC).", "r²SCAN, HSE06, dielectric-dependent hybrid and spin–orbit levels of a strained layer in the DFT code (20 atoms): 27 s on 16 vCPUs (AMD EPYC).", "r²SCAN relaxation of the superlattice (120 atoms): 52 s on 16 vCPUs (AMD EPYC)."]}